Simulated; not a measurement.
{"formula": "Ba2Pd4PtSb3", "space_group": "P-4m2", "property": "orbital make-up of the electronic states", "method": {"name": "r²SCAN, with Löwdin's projections of the states", "program": "our DFT code", "known_error": "In our tests on 61 crystals, our DFT code and VASP agreed within 0.05 eV on a centre and 1 point on a share nine times in ten, but another choice of orbitals often changes a share by 10 to 60% of itself, and typically moves a centre by 0.1 eV, or by 0.3 for an early metal's d and 0.7 for a metal's p."}, "notes": ["Our DFT code projects the states on free atoms' orbitals, made orthogonal by Löwdin's method, and our own script averages over energy, so counts and shares are approximate.", "A shell's centre is the mean energy of the middle 80% of its filled states, over all its element's atoms, and its marks are the means around their 10% and 90% points. Its count includes its share of the bonds, so a formally empty shell has one too.", "Energies are from the Fermi level, and states are counted down to −12 eV, or −17 for Ba 5p, Sb 5s and Sb 5p. A shell may have gaps between its marks, so its centre is a mean and needn't be a level. Weight in a distant band can pull a mark far out, and the centre too.", "Densities of states are of both spins, and are converged to about 5%, except beside narrow peaks and in dips. Those at the Fermi level are averaged over about 0.1 eV, so beside a steep edge they take in its tail.", "The rest of the states lies in shells that aren't named, such as most elements' outer s, or in no orbital, as between the atoms. Most metals' empty p shells aren't projected on, so their neighbours' counts and shares take in part of that weight.", "The empty d shell of Ba is projected on for the shares, and not for the counts.", "The d shell of Ba is wide enough to take in part of the neighbours' states, so its weight at the Fermi level can be too high.", "These states are calculated without spin–orbit coupling, which would split Ba 5p, Pt 5d and Sb 5p."], "structure": {"cell": {"a": 4.68, "c": 10.751}, "sites": [["Ba", "2g", 0, 0.5, 0.2583], ["Pd", "1a", 0, 0, 0], ["Pd", "1b", 0.5, 0.5, 0], ["Pd", "2g", 0, 0.5, 0.6261], ["Pt", "1c", 0.5, 0.5, 0.5], ["Sb", "1d", 0, 0, 0.5], ["Sb", "2g", 0, 0.5, 0.8757]], "relaxed_in": "r²SCAN", "starting_structure": "a calculated one from the Alexandria database"}, "values": {"filled_shells": {"Ba 5p": {"electrons_per_atom": 6.0, "centre_eV": -13.27, "lower_mark_eV": -13.4, "upper_mark_eV": -12.3}, "Pd 4d": {"electrons_per_atom": 9.4, "centre_eV": -3.06, "lower_mark_eV": -4.4, "upper_mark_eV": -1.3}, "Pt 5d": {"electrons_per_atom": 9.3, "centre_eV": -2.18, "lower_mark_eV": -3.9, "upper_mark_eV": -0.6}, "Sb 5s": {"electrons_per_atom": 1.7, "centre_eV": -9.63, "lower_mark_eV": -10.5, "upper_mark_eV": -4.7}, "Sb 5p": {"electrons_per_atom": 3.7, "centre_eV": -3.1, "lower_mark_eV": -5.0, "upper_mark_eV": -0.4}}, "states_at_the_fermi_level_per_eV_per_atom": 0.57, "mean_states_per_eV_per_atom_in_ranges_from_the_fermi_level": {"−1.5 to 0 eV": 0.86, "−0.3 to 0 eV": 0.67, "0 to 0.3 eV": 0.54, "0 to 1.5 eV": 0.38}, "shares_at_the_fermi_level_percent": {"Sb 5p": 34, "Pd 4d": 28, "Ba 5d": 14, "Pt 5d": 14, "Sb 5s": 2, "the rest": 8}, "states_at_the_fermi_level_per_eV_per_atom_of_its_element": {"Ba 5d": 0.41, "Pd 4d": 0.39, "Pt 5d": 0.78, "Sb 5s": 0.037, "Sb 5p": 0.65}}, "ground_state": {"method": "r²SCAN", "program": "our DFT code", "energy_above_hull_meV_per_atom": 69, "magnetic_order": "none"}, "notes_on_the_results": {"notes": ["Within 1.5 eV of the Fermi level the density of states, per eV and atom and averaged over about 0.1 eV, is highest (1.23) at −1.30 eV. Within 1.5 eV of the Fermi level it is lowest (0.23) at the upper end of that range."]}, "run_times": {"this_property": ["Our DFT code, r²SCAN single point with density of states, 2 runs (10 atoms, 256 k-points, 1,176-point k-mesh for the density of states): 43 to 45 s each on 16 vCPUs (AMD EPYC).", "Of these, the runs added for the analysis of the shells (methods run: r²SCAN) used 11 vCPU-minutes.", "Of these, the runs added for the analysis of the Fermi level (methods run: r²SCAN) used 12 vCPU-minutes.", "A calculation may also rest on runs that weren't added for it."]}}